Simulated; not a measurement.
{"formula": "Sc3PdAu2In3", "space_group": "P-62m", "property": "relaxed structure and formation energy", "method": {"name": "r²SCAN", "program": "our DFT code", "known_error": "On alloys and other crystals with few anions or none in our tests, it missed measured formation enthalpies by 0.05 eV per atom and volumes by 1.5% on average. Its competing phases and elements may have used any of our builds. Put on one zero, their energies agreed within 0.13 meV per atom in nine of ten, but about one magnetic run in fifty ended in another state."}, "notes": ["A learned potential took the relaxation's first steps, and DFT finished it. No distortion of lower symmetry was looked for, except any that an order of spins or orbitals brings, so the crystal may be unstable against one.", "The values with spin–orbit coupling rest on a further run, with no atom moved. All the others leave it out. In our tests on six compounds, our DFT code and VASP differed by 0.01 eV per atom on average in the coupling's effect on the formation energy.", "The hull is built from a list of measured and predicted phases of these elements, in the same method. Most of those were relaxed by a learned potential and then loosely by DFT, which in a few left the potential's cell as it was.", "In our tests the cohesive energies of 22 transition metals missed by 0.4 eV per atom on average, and a compound carries its elements' errors in proportion.", "The states at the Fermi level are averaged over about 0.1 eV.", "The formation energy is relative to hcp Sc (ferromagnetic in r²SCAN, unlike the real metal; the moments lower that metal by about 40 meV per Sc atom), fcc Pd (ferromagnetic in r²SCAN, unlike the real metal; the moments lower that metal by about 10 meV per Pd atom), fcc Au and tetragonal In.", "Our list of phases has no other structure of this formula, so none was compared."], "values": {"formation_energy_eV_per_atom": -0.8, "energy_above_hull_meV_per_atom": 0, "cohesive_energy_eV_per_atom": 4.16, "band_gap_eV": 0.0, "states_at_fermi_level_per_eV_per_atom": 0.37, "unenhanced_sommerfeld_coefficient_mJ_per_K2_per_mol_of_atoms": 0.88, "density_g_per_cm3": 9.09, "volume_Å3_per_atom": 19.89, "magnetic_order": "none", "formation_energy_with_spin_orbit_eV_per_atom": -0.821, "band_gap_with_spin_orbit_eV": 0.0, "states_at_fermi_level_with_spin_orbit_per_eV_per_atom": 0.36, "dimensions_of_bonding": 3, "is_polar": false, "nearest_neighbours_Å": {"Pd–In": 2.71, "Au–In": 2.84, "Sc–Au": 2.94}, "neighbours": {"Sc": "4 Au at 2.94 Å, 1 Pd at 3.03 Å, 6 In (2 at 3.12 and 4 at 3.20 Å) and 2 Sc at 3.50 Å", "Pd": "6 In at 2.71 Å and 3 Sc at 3.03 Å", "Au": "3 In at 2.84 Å, 6 Sc at 2.94 Å and 2 Au at 3.50 Å", "In": "2 Pd at 2.71 Å, 2 Au at 2.84 Å and 6 Sc (2 at 3.12 and 4 at 3.20 Å)"}, "shortest_distances_of_other_pairs_Å": {"Pd–Pd": 3.5, "In–In": 3.5}, "lowest_mixture_of_other_formulas": [{"formula": "ScAuIn", "space_group": "P-62c", "share_of_atoms": 0.667, "formation_energy_eV_per_atom": -0.748, "structure_is_by_analogy": true}, {"formula": "ScPdIn", "space_group": "P-62m", "share_of_atoms": 0.333, "formation_energy_eV_per_atom": -0.814, "structure_is_by_analogy": true}], "energy_above_that_mixture_meV_per_atom": -30}, "structure": {"cell": {"a": 7.681, "c": 3.505}, "sites": [["Sc", "3f", 0.3947, 0, 0], ["Pd", "1a", 0, 0, 0], ["Au", "2d", "1/3", "2/3", 0.5], ["In", "3g", 0.7304, 0, 0.5]], "relaxed_in": "r²SCAN", "before_relaxation": {"source": "a calculated one from the Open Quantum Materials Database", "space_group": "P-62m", "cell": {"a": 7.736, "c": 3.533}, "sites": [["Sc", "3f", 0.3933, 0, 0], ["Pd", "1a", 0, 0, 0], ["Au", "2d", "1/3", "2/3", 0.5], ["In", "3g", 0.7292, 0, 0.5]]}}, "notes_on_the_results": {"notes": ["The relaxed crystal is itself among the listed phases, one from OQMD.", "No lower state came from starting with parallel spins."]}, "run_times": {"relaxation_and_ground_state": ["The learned potential PET-MAD, first guess at the structure, which DFT may not use (9 atoms): 14 s on 4 vCPUs (AMD EPYC).", "Our DFT code, r²SCAN single point, 5 runs (9 atoms): from 14 s (63 k-points, spin-polarised) to 31 s (686 k-points) on 4 vCPUs (AMD EPYC), summing to 99 s.", "Our DFT code, r²SCAN relaxation (9 atoms, 275 k-points, 5 steps): 21 s on 4 vCPUs (AMD EPYC).", "Our DFT code, r²SCAN single point with band energies (9 atoms, 275 k-points, bands at 140 k-points): 14 s on 16 vCPUs (AMD EPYC).", "Our DFT code, r²SCAN single point with density of states (9 atoms, 128 k-points, 1,024-point k-mesh for the density of states): 22 s on 4 vCPUs (AMD EPYC).", "Our DFT code, r²SCAN+SOC single point with density of states (9 atoms, 128 k-points, 1,024-point k-mesh for the density of states): 26 s on 16 vCPUs (AMD EPYC).", "Together these used 21 vCPU-minutes."]}}